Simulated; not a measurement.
{"formula": "Cd2PtPuO6", "space_group": "C2/m", "property": "magnetic ground state among collinear orders", "method": {"name": "r²SCAN", "program": "dft", "known_error": "On compounds of Ce, Yb and the actinides in our tests, it told rightly whether a magnet has a net moment or is an antiferromagnet in 29 of 41, and gave moments to 30 of 43 that have no magnetic order."}, "notes": ["The moments are spins alone, and a site's is that within a sphere whose radius is about 0.4 of its atom's shortest bond.", "A label such as O1 counts that element's sites, in the structure's order.", "The values with spin–orbit coupling rest on a further run, with no atom moved and the spins started along c. All the others leave it out. A small change in an actinide's spin doesn't show that the coupling matters little.", "A partly filled 5f shell has several states in r²SCAN, and a calculation can end in one that is up to 0.1 eV per atom above the lowest, with another gap and another ranking of the magnetic orders.", "The moments on plutonium are the spins alone, without the orbital moment, which opposes the spin and is usually as large or larger. The real moments on plutonium, and their order, may be quite different, or they may vanish.", "r²SCAN puts the filled 5f levels of plutonium too high and the empty ones too low, so the real gap may be much wider than r²SCAN's, as it was by 1.5 to 2 eV in our tests of three dioxides.", "With spin–orbit coupling a gap in r²SCAN is usually too narrow, so it needn't be nearer the real one than the gap without."], "caution": "Some of these results are doubtful; see the notes after them.", "values": {"magnetic_order": "antiferromagnetic", "kind_of_order_is_decided_in_this_method": true, "net_moment_μB_per_formula_unit": 0.0, "site_moments_μB": {"Pu": [2.04, -2.04], "O1": [0.11, -0.11], "O2": [0.06, -0.06]}, "with_spin_orbit": {"sizes_of_spin_moments_μB": {"Pu": 1.9}}, "without_it_on_the_same_k_points": {"sizes_of_spin_moments_μB": {"Pu": 2.04}}, "list_of_orders": [{"order": "the ground state's order (spins opposed in all of the Pu–Pu pairs at 4.94 Å, none at 5.64 Å and none at 6.05 Å)", "energy_meV_per_magnetic_atom": -2.1}, {"order": "spins opposed in all of the Pu–Pu pairs at 4.94 Å, none at 5.64 Å and all at 6.05 Å", "energy_meV_per_magnetic_atom": -1.7}, {"order": "spins opposed in all of the Pu–Pu pairs at 4.94 Å, all at 5.64 Å and half at 6.05 Å", "energy_meV_per_magnetic_atom": -0.9}, {"order": "parallel spins", "energy_meV_per_magnetic_atom": 0}]}, "structure": {"cell": {"a": 10.704, "b": 5.639, "c": 4.937, "beta": 113.27}, "sites": [["Cd", "4i", 0.2326, 0, 0.6907], ["Pt", "2a", 0, 0, 0], ["Pu", "2d", 0, 0.5, 0.5], ["O", "4i", 0.3342, 0, 0.1698], ["O", "8j", 0.0955, 0.2342, 0.317]], "relaxed_in": "r²SCAN", "starting_structure": "a calculated one from the Alexandria database"}, "ground_state": {"method": "r²SCAN", "program": "dft", "energy_above_hull_meV_per_atom": 134}, "notes_on_the_results": {"notes": ["By their coarse meshes of k-points, the list's energies can be several meV off.", "Spins are opposed in all of the Pu–Pu pairs at 4.94 Å and in none at 5.64 Å. The spins form alternating (001) layers, 4.5 Å apart.", "This is the lowest state found from seven collinear starts. The list's distances and energies, per Pu, are from rougher runs with fewer k-points, on the structure relaxed from parallel spins. With the full k-points, and relaxed only where that promised a gain, this state lies 2.0 meV per Pu below parallel spins. Relaxing this order promised next to no gain, so its structure is the one to which the parallel start relaxed. The list leaves out further states, from +1.2 up."]}}